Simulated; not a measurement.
{"formula": "C6H6NO6PZn", "space_group": "P2_1/m", "property": "band gap", "method": {"name": "HSE06, without phonons or spin–orbit coupling, but for the values that name the coupling", "program": "dft"}, "notes": ["HSE06's band edges were sought on its k-mesh, at points where the ground state's bands lie at or near their edges, and where its own levels pointed to a narrower gap. So a place that symmetry doesn't fix is usually taken from those bands, and is only rough.", "Coordinates of k are in the reciprocal axes of the conventional cell."], "structure": {"cell": {"a": 8.007, "b": 6.48, "c": 8.986, "beta": 114.75}, "sites": [["N", "2e", 0.0301, 0.25, 0.2396], ["H", "2e", 0.2091, 0.25, 0.6521], ["H", "2e", 0.4818, 0.25, 0.3302], ["H", "2e", 0.8073, 0.25, 0.7308], ["H", "2e", 0.9073, 0.25, 0.4002], ["H", "4f", 0.479, 0.6334, 0.8977], ["Zn", "2e", 0.7839, 0.25, 0.0281], ["C", "2e", 0.0386, 0.25, 0.3918], ["C", "2e", 0.1853, 0.25, 0.2167], ["C", "2e", 0.204, 0.25, 0.5296], ["C", "2e", 0.357, 0.25, 0.3495], ["C", "2e", 0.3661, 0.25, 0.5071], ["C", "2e", 0.5454, 0.25, 0.6537], ["P", "2e", 0.1629, 0.25, 0.0048], ["O", "2e", 0.5488, 0.25, 0.7916], ["O", "2e", 0.605, 0.25, 0.1455], ["O", "2e", 0.6911, 0.25, 0.6224], ["O", "2e", 0.9548, 0.25, 0.9022], ["O", "4f", 0.2613, 0.0588, 0.9853]], "relaxed_in": "r²SCAN+rVV10", "starting_structure": "a measured one from the Crystallography Open Database"}, "values": {"band_gap_eV": 4.05, "gap_type": "indirect", "valence_top_at": "zone-boundary point k = (0.5, 0.5, −0.5)", "conduction_bottom_at": "near k = (0.28, 0, 0.17)", "least_direct_gap_eV": 4.21, "least_direct_gap_at": "near k = (0.17, 0.47, −0.06)", "band_gap_with_spin_orbit_eV": 4.05}, "ground_state": {"method": "r²SCAN+rVV10", "program": "dft", "energy_above_hull_meV_per_atom": 183, "band_gap_eV": 2.74, "magnetic_order": "none"}, "notes_on_the_results": {"notes": ["Spin–orbit coupling doesn't change the gap in r²SCAN on this structure, and so is taken not to change HSE06's."], "on_the_method": {"known_error": "In our tests on crystals other than halides to which it gave 4 to 6 eV, HSE06 missed 14 measured band gaps by 0.4 eV on average, nearly always too narrow, and 28 edges of absorption by as much, either way."}}, "run_times": {"this_property": ["HSE06 single point with band energies (42 atoms, 24 k-points, bands at 6 k-points): 48 s on 16 vCPUs (AMD EPYC).", "r²SCAN single point (42 atoms, 24 k-points): 26 s on 4 vCPUs (AMD EPYC).", "r²SCAN single point (42 atoms, 100 k-points): 15 s on 16 vCPUs (AMD EPYC).", "r²SCAN single point with band energies, 5 runs (42 atoms, 24 k-points): from 7 s (bands at 9 k-points) to 20 s (bands at 72 k-points) on 16 vCPUs, summing to 62 s.", "r²SCAN+SOC single point with band energies (42 atoms, 24 k-points, with a search for the band edges over many further k-points): 22 s on 16 vCPUs (AMD EPYC).", "Together these used 41 vCPU-minutes.", "Of these, the runs added for a study of the band edges with spin–orbit coupling (methods run: r²SCAN, r²SCAN+SOC) used 28 vCPU-minutes.", "A calculation may also rest on runs that weren't added for it."]}}